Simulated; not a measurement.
{"formula": "RbKCrS3", "space_group": "C2/c", "property": "refractive index and optical absorption", "method": {"name": "r²SCAN+rVV10 by independent particles, moved to HSE06's gap, without excitons, local fields, phonons or spin–orbit coupling", "program": "dft", "known_error": "We have no test on magnets, and in our tests on 54 other crystals with direct gaps over 1.2 eV, it missed the refractive index measured below the gap by 3% on average."}, "notes": ["In a magnet one shift for all transitions is crude, and those within an ion's own shell, which colour many such crystals, are missing.", "HSE06 can open a false gap in a magnetic chalcogenide, pnictide or intermetallic compound of V, Cr, Fe, Co or Ni that is really a metal, or make a real gap far too wide: in one of our tests three times the measured one.", "The onsets share the error of HSE06's gap. In our tests on 44 magnetic insulators of 3d metals, HSE06 missed the measured gap, mostly an edge of absorption, by 0.7 eV on average, and was usually too wide.", "The remaining notes are on the crystal's structure and ground state.", "Without a U, the gap in r²SCAN+rVV10 of a compound with moments on an open d shell can be several times too narrow.", "r²SCAN+rVV10 can choose the wrong magnetic order, or give one to a crystal that really has none."], "caution": "The crystal's structure or ground state is in some doubt; see the notes after the results.", "structure": {"cell": {"a": 7.05, "b": 14.393, "c": 6.468, "beta": 106.11}, "sites": [["Rb", "4e", 0, 0.2494, 0.25], ["K", "4e", 0, 0.5981, 0.25], ["Cr", "4e", 0, 0.9581, 0.25], ["S", "4e", 0, 0.8053, 0.25], ["S", "8f", 0.2042, 0.0429, 0.5048]], "relaxed_in": "r²SCAN+rVV10", "starting_structure": "a calculated one from the Alexandria database"}, "values": {"refractive_index_at_long_wavelengths": 2.41, "electronic_permittivity": 5.81, "refractive_index_at_589_nm": 2.64, "refractive_index_at_589_nm_by_polarisation": {"at 30° from a": 2.26, "at 46° from c": 2.48, "along b": 3.11}, "birefringence_at_long_wavelengths": 0.387, "birefringence_at_589_nm": 0.854, "abbe_number": null, "onset_of_direct_absorption_at_1_per_μm_eV": 1.23, "onset_above_band_gap_eV": 0.09, "onset_of_direct_absorption_at_10_per_μm_eV": 1.99, "direct_absorption_at_589_nm_per_μm": 11, "efficiency_of_an_ideal_solar_cell_0.5_μm_thick_by_direct_absorption_percent": 28.9}, "ground_state": {"method": "r²SCAN+rVV10", "program": "dft", "energy_above_hull_meV_per_atom": 78, "magnetic_order": "ferromagnetic", "kind_of_order_is_decided_in_this_method": false}, "notes_on_the_results": {"notes": ["Every transition is moved up by 0.54 eV, which makes the least direct gap 1.14 eV, as in HSE06. That is also its band gap.", "The transition across r²SCAN+rVV10's least direct gap, at Γ, is weak: its Kane energy 2|p|²/m is 0.06 eV, as a mean over polarisations. That is summed over the 2 transitions within about 0.03 eV of the lowest. The first transition at that point whose mean Kane energy is 1 eV or more lies 2.27 eV higher.", "Some polarisation reaches 1 per μm at 1.17 eV, and at 1.69 eV all of them do, a spread of 0.52 eV. The first polarisation lies at 29° from c and the last at 6° from a, 70° apart.", "Up to 8 eV, the mean ε₂, smoothed by 0.1 eV, has peaks of 6.4 at 3.5 eV and 4.6 at 6.8 eV.", "Light of 589 nm lies above the direct gap, so the index there is the real part of a complex one, which we haven't tested and which can change fast with the wavelength. The mean index doesn't rise from 656 nm to 486, where it is 2.83 and 2.76, so it has no Abbe number.", "Sunlight (AM1.5G) offers 43.0 mA/cm² above the band gap of 1.14 eV, of which a film 500 nm thick on a mirror, with no reflection at its front, absorbs 37.3. With only the radiative loss of a perfect absorber with that gap, a film's efficiency would be 28.9%.", "The remaining notes are on the crystal's structure and ground state.", "The magnetic order is undecided, since the lowest states are too close to rank with confidence.", "The gap depends on the order: in r²SCAN+rVV10 and on the same k-points, another state, with opposed spins and no net moment, has a gap that is 0.07 eV wider."]}, "run_times": {"this_property": ["HSE06 single point with band energies (12 atoms, 24 k-points, bands at 3 k-points, spin-polarised): 37 s on 16 vCPUs (Intel Xeon).", "r²SCAN+rVV10 single point with independent-particle optics (12 atoms, 160 k-points, 40-point k-mesh for the optics, 120 bands, k·p interpolation between the k-points, spin-polarised): 57 s on 16 vCPUs (Intel Xeon).", "r²SCAN+rVV10 single point with independent-particle optics (12 atoms, 160 k-points, 1 k-point for the optics, 29 empty bands, spin-polarised): 26 s on 16 vCPUs (AMD EPYC).", "Together these used 32 vCPU-minutes."]}}